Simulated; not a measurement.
{"material": "amorphous Ga₂Sn₂O₇ on 4H-SiC", "family": "amorphous insulators on GaN and silicon carbide", "design": {"channel": "4H-SiC", "host": "Sn", "guest": "Ga", "share": 0.5, "nitrogen": 0}, "what": "one periodic stack of amorphous Ga₂Sn₂O₇ and 4H-SiC(0001), with two interfaces", "formula": "Ga20Sn20C120H24O82Si120", "method": "Quenched from the melt with the learned potential PET-MAD, and partly relaxed in r²SCAN with the channel's inner planes held. The barriers use this stack's line-up, HSE06 edges for the channel, and dielectric-dependent PBE0 edges for the vibrating glass. The channel is two mirrored halves, whose backs are capped with hydrogen and face each other across a gap.", "check_against_measurements": {"summary": "Barriers for holes were compared with 18 photoemission values from three groups, mostly of simple oxides on GaN. A change of insulator within one group's values was 0.63 eV off, against 1.03 eV for predicting no change, but among the metal oxides alone it was hardly better than predicting no change. Barriers for electrons failed the same check (1.6 eV off, no better than no change), and oxynitrides, the interface's own dipole and the other properties are unchecked.", "properties": {"barrier for holes": {"bar": "missed, with an error in a change of 0.63 eV, where 0.5 was allowed and predicting no change gives 1.03", "least_change_taken_as_resolved": "0.65 eV"}}, "failed": {"barrier for electrons": "an error in a change of 1.63 eV, against a bar of 0.50 and 1.60 for predicting no change"}}, "known_limit": "Against 12 measured cases on GaN and SiC, ten of this method's conduction edges were within about 0.8 eV, as often high as low. MgO's was about 3 eV too low, and that of an oxide of Al and Ti 1.5 eV too high. So a change in the barrier for electrons between insulators was no better than predicting none.", "caveats": ["By our own rule, a cell is partly crystallised if its cations' strongest Bragg peak is over half a perfect crystal's. Glassy ones have 0.15 to 0.4 of it, and some lie between.", "The hybrid's gaps of these glasses can miss those of real films by about 2 eV either way. Silica's is 9.9 eV against a measured 8.9 (Afanas'ev and Stesmans, 2000), and MgO's barriers on GaN are 2.3 eV for holes and 0.1 for electrons, against a measured 1.2 and 2.8 (Supardan and colleagues, 2019)."], "quench_ps": 13.8, "partly_crystallised": false, "strongest_bragg_peak_of_the_cations": 0.286, "barriers_ev": {"electrons": -1.836, "holes": 2.076}, "r2scan_gap_at_one_k_point_ev": 0.811, "largest_force_left_ev_angstrom": 0.098, "structure_from_learned_potential": {"lattice_angstrom": [[9.228, 5.328, 0.0], [-9.228, 5.328, 0.0], [0.0, 0.0, 45.697]], "sites_fractional": [["Si", 0.9959, 0.5073, 0.6018], ["Si", 0.1639, 0.8349, 0.6], ["Si", 0.001, 0.0052, 0.6018], ["Si", 0.1684, 0.3372, 0.6006], ["Si", 0.3275, 0.6661, 0.5999], ["Si", 0.3314, 0.1674, 0.6003], ["Si", 0.499, 0.5054, 0.6014], ["Si", 0.66, 0.8349, 0.5979], ["Si", 0.498, 0.0024, 0.599], ["Si", 0.6641, 0.3356, 0.6002], ["Si", 0.8301, 0.6712, 0.5997], ["Si", 0.8304, 0.1688, 0.6008], ["C", 0.1627, 0.6682, 0.586], ["C", 0.3315, 0.0023, 0.5859], ["C", 0.1662, 0.1698, 0.5864], ["C", 0.3328, 0.5019, 0.5861], ["C", 0.494, 0.8348, 0.5851], ["C", 0.4974, 0.3365, 0.5872], ["C", 0.664, 0.6686, 0.5858], ["C", 0.8327, 0.0028, 0.5868], ["C", 0.6651, 0.1691, 0.5857], ["C", 0.8302, 0.5037, 0.5862], ["C", 0.9977, 0.8369, 0.5866], ["C", 0.9999, 0.3382, 0.5881], ["Si", 0.1657, 0.6667, 0.545], ["Si", 0.333, 0.0003, 0.5447], ["Si", 0.1666, 0.1671, 0.5451], ["Si", 0.3332, 0.5, 0.5449], ["Si", 0.4985, 0.8335, 0.5443], ["Si", 0.4994, 0.334, 0.5454], ["Si", 0.6659, 0.6664, 0.5446], ["Si", 0.8338, 0.0008, 0.5452], ["Si", 0.6666, 0.1671, 0.5448], ["Si", 0.8331, 0.5007, 0.545], ["Si", 0.9995, 0.834, 0.5451], ["Si", 0.0001, 0.3347, 0.5457], ["C", 0.1667, 0.5, 0.5309], ["C", 0.3333, 0.8333, 0.5309], ["C", 0.1667, 1.0, 0.5309], ["C", 0.3333, 0.3333, 0.5309], ["C", 0.5, 0.6667, 0.5309], ["C", 0.5, 0.1667, 0.5309], ["C", 0.6667, 0.5, 0.5309], ["C", 0.8333, 0.8333, 0.5309], ["C", 0.6667, 1.0, 0.5309], ["C", 0.8333, 0.3333, 0.5309], ["C", 0.0, 0.6667, 0.5309], ["C", 0.0, 0.1667, 0.5309], ["Si", 0.1667, 0.5, 0.4895], ["Si", 0.3333, 0.8333, 0.4895], ["Si", 0.1667, 1.0, 0.4895], ["Si", 0.3333, 0.3333, 0.4895], ["Si", 0.5, 0.6667, 0.4895], ["Si", 0.5, 0.1667, 0.4895], ["Si", 0.6667, 0.5, 0.4895], ["Si", 0.8333, 0.8333, 0.4895], ["Si", 0.6667, 1.0, 0.4895], ["Si", 0.8333, 0.3333, 0.4895], ["Si", 0.0, 0.6667, 0.4895], ["Si", 0.0, 0.1667, 0.4895], ["C", 0.1667, 0.6667, 0.4757], ["C", 0.3333, 0.0, 0.4757], ["C", 0.1667, 0.1667, 0.4757], ["C", 0.3333, 0.5, 0.4757], ["C", 0.5, 0.8333, 0.4757], ["C", 0.5, 0.3333, 0.4757], ["C", 0.6667, 0.6667, 0.4757], ["C", 0.8333, 0.0, 0.4757], ["C", 0.6667, 0.1667, 0.4757], ["C", 0.8333, 0.5, 0.4757], ["C", 0.0, 0.8333, 0.4757], ["C", 0.0, 0.3333, 0.4757], ["Si", 0.1667, 0.6667, 0.4344], ["Si", 0.3333, 0.0, 0.4344], ["Si", 0.1667, 0.1667, 0.4344], ["Si", 0.3333, 0.5, 0.4344], ["Si", 0.5, 0.8333, 0.4344], ["Si", 0.5, 0.3333, 0.4344], ["Si", 0.6667, 0.6667, 0.4344], ["Si", 0.8333, 0.0, 0.4344], ["Si", 0.6667, 0.1667, 0.4344], ["Si", 0.8333, 0.5, 0.4344], ["Si", 0.0, 0.8333, 0.4344], ["Si", 0.0, 0.3333, 0.4344], ["C", 1.0, 0.5, 0.4207], ["C", 0.1667, 0.8333, 0.4207], ["C", 0.0, 0.0, 0.4207], ["C", 0.1667, 0.3333, 0.4207], ["C", 0.3333, 0.6667, 0.4207], ["C", 0.3333, 0.1667, 0.4207], ["C", 0.5, 0.5, 0.4207], ["C", 0.6667, 0.8333, 0.4207], ["C", 0.5, 1.0, 0.4207], ["C", 0.6667, 0.3333, 0.4207], ["C", 0.8333, 0.6667, 0.4207], ["C", 0.8333, 0.1667, 0.4207], ["Si", 1.0, 0.5, 0.3793], ["Si", 0.1667, 0.8333, 0.3793], ["Si", 0.0, 0.0, 0.3793], ["Si", 0.1667, 0.3333, 0.3793], ["Si", 0.3333, 0.6667, 0.3793], ["Si", 0.3333, 0.1667, 0.3793], ["Si", 0.5, 0.5, 0.3793], ["Si", 0.6667, 0.8333, 0.3793], ["Si", 0.5, 1.0, 0.3793], ["Si", 0.6667, 0.3333, 0.3793], ["Si", 0.8333, 0.6667, 0.3793], ["Si", 0.8333, 0.1667, 0.3793], ["C", 0.1667, 0.6667, 0.3655], ["C", 0.3333, 0.0, 0.3655], ["C", 0.1667, 0.1667, 0.3655], ["C", 0.3333, 0.5, 0.3655], ["C", 0.5, 0.8333, 0.3655], ["C", 0.5, 0.3333, 0.3655], ["C", 0.6667, 0.6667, 0.3655], ["C", 0.8333, 0.0, 0.3655], ["C", 0.6667, 0.1667, 0.3655], ["C", 0.8333, 0.5, 0.3655], ["C", 0.0, 0.8333, 0.3655], ["C", 0.0, 0.3333, 0.3655], ["H", 0.1667, 0.6667, 0.3421], ["H", 0.3333, 0.0, 0.3421], ["H", 0.1667, 0.1667, 0.3421], ["H", 0.3333, 0.5, 0.3421], ["H", 0.5, 0.8333, 0.3421], ["H", 0.5, 0.3333, 0.3421], ["H", 0.6667, 0.6667, 0.3421], ["H", 0.8333, 0.0, 0.3421], ["H", 0.6667, 0.1667, 0.3421], ["H", 0.8333, 0.5, 0.3421], ["H", 0.0, 0.8333, 0.3421], ["H", 0.0, 0.3333, 0.3421], ["Si", 0.0048, 0.4986, 0.0004], ["Si", 0.1701, 0.8339, 0.0005], ["Si", 0.002, 0.999, 0.0011], ["Si", 0.1674, 0.332, 0.0005], ["Si", 0.3377, 0.669, 0.9985], ["Si", 0.3353, 0.1676, 0.9996], ["Si", 0.503, 0.5, 0.9998], ["Si", 0.6678, 0.8327, 0.9996], ["Si", 0.5096, 0.0088, 0.9977], ["Si", 0.6698, 0.3347, 0.0007], ["Si", 0.8365, 0.6661, 0.0009], ["Si", 0.837, 0.1669, 0.0016], ["C", 0.1712, 0.6667, 0.0136], ["C", 0.3387, 0.0024, 0.0129], ["C", 0.1686, 0.1666, 0.014], ["C", 0.3365, 0.5009, 0.013], ["C", 0.5029, 0.8366, 0.0123], ["C", 0.5029, 0.3348, 0.0137], ["C", 0.6681, 0.6662, 0.0138], ["C", 0.8338, 0.9979, 0.0142], ["C", 0.6712, 0.1706, 0.0144], ["C", 0.8371, 0.5004, 0.0137], ["C", 0.0019, 0.8323, 0.0145], ["C", 0.0036, 0.3331, 0.0148], ["Si", 0.1679, 0.6667, 0.0548], ["Si", 0.3347, 0.0005, 0.0544], ["Si", 0.167, 0.1667, 0.0551], ["Si", 0.334, 0.5005, 0.0547], ["Si", 0.5002, 0.8342, 0.0542], ["Si", 0.5005, 0.3336, 0.055], ["Si", 0.6666, 0.6666, 0.055], ["Si", 0.833, 0.9992, 0.0552], ["Si", 0.6668, 0.1671, 0.0552], ["Si", 0.8339, 0.4999, 0.0551], ["Si", 0.0001, 0.833, 0.0553], ["Si", 0.0009, 0.3334, 0.0555], ["C", 0.1667, 0.5, 0.0688], ["C", 0.3333, 0.8333, 0.0688], ["C", 0.1667, 1.0, 0.0688], ["C", 0.3333, 0.3333, 0.0688], ["C", 0.5, 0.6667, 0.0688], ["C", 0.5, 0.1667, 0.0688], ["C", 0.6667, 0.5, 0.0688], ["C", 0.8333, 0.8333, 0.0688], ["C", 0.6667, 1.0, 0.0688], ["C", 0.8333, 0.3333, 0.0688], ["C", 0.0, 0.6667, 0.0688], ["C", 0.0, 0.1667, 0.0688], ["Si", 0.1667, 0.5, 0.1102], ["Si", 0.3333, 0.8333, 0.1102], ["Si", 0.1667, 1.0, 0.1102], ["Si", 0.3333, 0.3333, 0.1102], ["Si", 0.5, 0.6667, 0.1102], ["Si", 0.5, 0.1667, 0.1102], ["Si", 0.6667, 0.5, 0.1102], ["Si", 0.8333, 0.8333, 0.1102], ["Si", 0.6667, 1.0, 0.1102], ["Si", 0.8333, 0.3333, 0.1102], ["Si", 0.0, 0.6667, 0.1102], ["Si", 0.0, 0.1667, 0.1102], ["C", 0.1667, 0.6667, 0.124], ["C", 0.3333, 0.0, 0.124], ["C", 0.1667, 0.1667, 0.124], ["C", 0.3333, 0.5, 0.124], ["C", 0.5, 0.8333, 0.124], ["C", 0.5, 0.3333, 0.124], ["C", 0.6667, 0.6667, 0.124], ["C", 0.8333, 0.0, 0.124], ["C", 0.6667, 0.1667, 0.124], ["C", 0.8333, 0.5, 0.124], ["C", 0.0, 0.8333, 0.124], ["C", 0.0, 0.3333, 0.124], ["Si", 0.1667, 0.6667, 0.1653], ["Si", 0.3333, 0.0, 0.1653], ["Si", 0.1667, 0.1667, 0.1653], ["Si", 0.3333, 0.5, 0.1653], ["Si", 0.5, 0.8333, 0.1653], ["Si", 0.5, 0.3333, 0.1653], ["Si", 0.6667, 0.6667, 0.1653], ["Si", 0.8333, 0.0, 0.1653], ["Si", 0.6667, 0.1667, 0.1653], ["Si", 0.8333, 0.5, 0.1653], ["Si", 0.0, 0.8333, 0.1653], ["Si", 0.0, 0.3333, 0.1653], ["C", 1.0, 0.5, 0.179], ["C", 0.1667, 0.8333, 0.179], ["C", 0.0, 0.0, 0.179], ["C", 0.1667, 0.3333, 0.179], ["C", 0.3333, 0.6667, 0.179], ["C", 0.3333, 0.1667, 0.179], ["C", 0.5, 0.5, 0.179], ["C", 0.6667, 0.8333, 0.179], ["C", 0.5, 1.0, 0.179], ["C", 0.6667, 0.3333, 0.179], ["C", 0.8333, 0.6667, 0.179], ["C", 0.8333, 0.1667, 0.179], ["Si", 1.0, 0.5, 0.2204], ["Si", 0.1667, 0.8333, 0.2204], ["Si", 0.0, 0.0, 0.2204], ["Si", 0.1667, 0.3333, 0.2204], ["Si", 0.3333, 0.6667, 0.2204], ["Si", 0.3333, 0.1667, 0.2204], ["Si", 0.5, 0.5, 0.2204], ["Si", 0.6667, 0.8333, 0.2204], ["Si", 0.5, 1.0, 0.2204], ["Si", 0.6667, 0.3333, 0.2204], ["Si", 0.8333, 0.6667, 0.2204], ["Si", 0.8333, 0.1667, 0.2204], ["C", 0.1667, 0.6667, 0.2342], ["C", 0.3333, 0.0, 0.2342], ["C", 0.1667, 0.1667, 0.2342], ["C", 0.3333, 0.5, 0.2342], ["C", 0.5, 0.8333, 0.2342], ["C", 0.5, 0.3333, 0.2342], ["C", 0.6667, 0.6667, 0.2342], ["C", 0.8333, 0.0, 0.2342], ["C", 0.6667, 0.1667, 0.2342], ["C", 0.8333, 0.5, 0.2342], ["C", 0.0, 0.8333, 0.2342], ["C", 0.0, 0.3333, 0.2342], ["H", 0.1667, 0.6667, 0.2576], ["H", 0.3333, 0.0, 0.2576], ["H", 0.1667, 0.1667, 0.2576], ["H", 0.3333, 0.5, 0.2576], ["H", 0.5, 0.8333, 0.2576], ["H", 0.5, 0.3333, 0.2576], ["H", 0.6667, 0.6667, 0.2576], ["H", 0.8333, 0.0, 0.2576], ["H", 0.6667, 0.1667, 0.2576], ["H", 0.8333, 0.5, 0.2576], ["H", 0.0, 0.8333, 0.2576], ["H", 0.0, 0.3333, 0.2576], ["Sn", 0.1687, 0.1661, 0.6643], ["O", 0.5121, 0.8394, 0.7672], ["O", 0.7904, 0.4633, 0.9146], ["O", 0.3087, 0.3462, 0.6894], ["Sn", 0.904, 0.6025, 0.6676], ["O", 0.678, 0.3345, 0.8525], ["O", 0.8491, 0.9482, 0.9075], ["O", 0.8408, 0.1664, 0.9664], ["O", 0.312, 0.6052, 0.7888], ["O", 0.6804, 0.6652, 0.9189], ["O", 0.1471, 0.2869, 0.8094], ["Ga", 0.7421, 0.2517, 0.6585], ["O", 0.8279, 0.7117, 0.8662], ["O", 0.7082, 0.0503, 0.8087], ["Sn", 0.1321, 0.015, 0.8809], ["O", 0.8947, 0.2432, 0.8492], ["Ga", 0.3372, 0.3159, 0.8134], ["O", 0.1886, 0.3395, 0.6372], ["Ga", 0.0494, 0.3494, 0.7127], ["O", 0.4142, 0.4066, 0.848], ["O", 0.1624, 0.8373, 0.6353], ["O", 0.5541, 0.3598, 0.7213], ["O", 0.9385, 0.2918, 0.9154], ["Ga", 0.707, 0.7855, 0.8836], ["O", 0.1613, 0.1558, 0.9112], ["Ga", 0.6646, 0.4915, 0.9374], ["O", 0.2268, 0.0352, 0.687], ["O", 0.0145, 0.0213, 0.6372], ["O", 0.9197, 0.0995, 0.7749], ["O", 0.3378, 0.178, 0.9644], ["Sn", 0.8999, 0.9023, 0.7637], ["O", 0.8286, 0.4032, 0.6861], ["Ga", 0.9317, 0.7685, 0.8299], ["O", 0.1701, 0.3525, 0.7434], ["Sn", 0.8647, 0.4113, 0.8321], ["Sn", 0.1237, 0.4248, 0.7804], ["O", 0.7177, 0.9353, 0.8603], ["O", 0.7269, 0.6994, 0.7628], ["O", 0.8925, 0.603, 0.8082], ["Ga", 0.3035, 0.766, 0.7694], ["O", 0.0047, 0.5608, 0.8583], ["O", 0.5029, 0.5226, 0.6376], ["O", 0.3772, 0.1622, 0.81], ["Ga", 0.3997, 0.0949, 0.7735], ["O", 0.4504, 0.9191, 0.8496], ["O", 0.314, 0.6524, 0.6351], ["Sn", 0.5179, 0.6466, 0.7768], ["O", 0.9244, 0.3503, 0.7964], ["O", 0.6449, 0.118, 0.6882], ["O", 0.6644, 0.3357, 0.6356], ["Ga", 0.311, 0.9755, 0.6573], ["O", 0.491, 0.5639, 0.7337], ["Ga", 0.4864, 0.6648, 0.9362], ["O", 0.3429, 0.6657, 0.9623], ["O", 0.1227, 0.881, 0.8473], ["Sn", 0.1185, 0.4595, 0.9342], ["O", 0.5288, 0.7753, 0.9018], ["Sn", 0.8683, 0.1259, 0.8855], ["Sn", 0.3335, 0.5209, 0.6639], ["Ga", 0.3245, 0.9841, 0.8332], ["O", 0.275, 0.8455, 0.7341], ["O", 0.983, 0.5182, 0.6373], ["O", 0.9974, 0.9656, 0.7236], ["O", 0.5809, 0.7203, 0.8173], ["Sn", 0.3126, 0.302, 0.9357], ["O", 0.0551, 0.7274, 0.6959], ["Sn", 0.939, 0.6235, 0.8916], ["O", 0.6684, 0.0977, 0.902], ["O", 0.3533, 0.9407, 0.909], ["O", 0.3655, 0.861, 0.6798], ["O", 0.8194, 0.6784, 0.6362], ["Ga", 0.22, 0.717, 0.7021], ["O", 0.1813, 0.5283, 0.6941], ["Ga", 0.1567, 0.9348, 0.7249], ["O", 0.6715, 0.3401, 0.9638], ["Sn", 0.8539, 0.8391, 0.9417], ["O", 0.5034, 0.6955, 0.6811], ["O", 0.8041, 0.5083, 0.743], ["O", 0.3239, 0.1519, 0.6366], ["O", 0.0141, 0.0904, 0.8599], ["O", 0.1179, 0.6294, 0.9141], ["Ga", 0.4919, 0.9232, 0.8904], ["O", 0.873, 0.2681, 0.7336], ["Ga", 0.5835, 0.8825, 0.829], ["O", 0.4932, 0.0033, 0.6354], ["Ga", 0.8775, 0.0187, 0.7046], ["O", 0.3266, 0.9177, 0.794], ["O", 0.7488, 0.9427, 0.7352], ["O", 0.9998, 0.9949, 0.9657], ["Ga", 0.2039, 0.8157, 0.9294], ["O", 0.3135, 0.4842, 0.92], ["Sn", 0.7159, 0.2009, 0.9402], ["O", 0.167, 0.3311, 0.9642], ["O", 0.632, 0.8191, 0.6327], ["Ga", 0.6755, 0.5729, 0.728], ["Ga", 0.6731, 0.7084, 0.6616], ["O", 0.6662, 0.8178, 0.9633], ["O", 0.9177, 0.9113, 0.8096], ["Sn", 0.5035, 0.3158, 0.8694], ["Sn", 0.5686, 0.9112, 0.6684], ["O", 0.4998, 0.3527, 0.9129], ["O", 0.4225, 0.4145, 0.7796], ["O", 0.0041, 0.4876, 0.9653], ["O", 0.7481, 0.6339, 0.6899], ["O", 0.5061, 0.4974, 0.9627], ["Sn", 0.3603, 0.3428, 0.7346], ["O", 0.0154, 0.1932, 0.6888], ["O", 0.1608, 0.8317, 0.9658], ["O", 0.8269, 0.66, 0.9645], ["O", 0.8196, 0.1662, 0.6362], ["O", 0.7561, 0.9098, 0.6767], ["Sn", 0.7101, 0.3044, 0.7236], ["Sn", 0.9353, 0.1184, 0.8193], ["O", 0.2883, 0.126, 0.7466], ["O", 0.3434, 0.1095, 0.8668], ["O", 0.1051, 0.5934, 0.7618], ["O", 0.0374, 0.8222, 0.7621], ["Sn", 0.699, 0.0452, 0.7646], ["Ga", 0.9506, 0.6237, 0.7682], ["O", 0.0355, 0.8314, 0.9109], ["O", 0.5383, 0.0357, 0.9627], ["O", 0.5898, 0.1532, 0.7572]]}, "structure_after_r2scan": {"lattice_angstrom": [[9.228, 5.328, 0.0], [-9.228, 5.328, 0.0], [0.0, 0.0, 45.697]], "sites_fractional": [["Si", 0.9965, 0.5055, 0.6013], ["Si", 0.1644, 0.8329, 0.5996], ["Si", 0.0009, 0.0031, 0.6012], ["Si", 0.1688, 0.3352, 0.6001], ["Si", 0.3278, 0.6643, 0.5997], ["Si", 0.3323, 0.1656, 0.5997], ["Si", 0.5, 0.5035, 0.6008], ["Si", 0.6607, 0.8335, 0.5976], ["Si", 0.4989, 0.001, 0.5986], ["Si", 0.6648, 0.3344, 0.5999], ["Si", 0.8308, 0.67, 0.5992], ["Si", 0.8306, 0.1667, 0.6005], ["C", 0.1635, 0.6667, 0.5859], ["C", 0.3321, 0.0006, 0.5858], ["C", 0.1666, 0.1682, 0.5863], ["C", 0.3332, 0.5006, 0.5861], ["C", 0.4945, 0.8333, 0.5852], ["C", 0.498, 0.335, 0.5871], ["C", 0.6648, 0.6676, 0.5857], ["C", 0.8327, 0.001, 0.5867], ["C", 0.6657, 0.168, 0.5857], ["C", 0.8306, 0.5024, 0.5861], ["C", 0.9985, 0.8354, 0.5865], ["C", 0.0001, 0.3364, 0.5881], ["Si", 0.1658, 0.6664, 0.5448], ["Si", 0.3332, 1.0, 0.5446], ["Si", 0.1667, 0.1669, 0.5449], ["Si", 0.3334, 0.4998, 0.5448], ["Si", 0.4985, 0.8332, 0.5443], ["Si", 0.4995, 0.3337, 0.5451], ["Si", 0.6662, 0.6662, 0.5445], ["Si", 0.8337, 0.0004, 0.545], ["Si", 0.6666, 0.1669, 0.5447], ["Si", 0.8331, 0.5006, 0.5449], ["Si", 0.9996, 0.8337, 0.545], ["Si", 0.0002, 0.3342, 0.5455], ["C", 0.1667, 0.5, 0.5309], ["C", 0.3333, 0.8333, 0.5309], ["C", 0.1667, 1.0, 0.5309], ["C", 0.3333, 0.3333, 0.5309], ["C", 0.5, 0.6667, 0.5309], ["C", 0.5, 0.1667, 0.5309], ["C", 0.6667, 0.5, 0.5309], ["C", 0.8333, 0.8333, 0.5309], ["C", 0.6667, 1.0, 0.5309], ["C", 0.8333, 0.3333, 0.5309], ["C", 0.0, 0.6667, 0.5309], ["C", 0.0, 0.1667, 0.5309], ["Si", 0.1667, 0.5, 0.4895], ["Si", 0.3333, 0.8333, 0.4895], ["Si", 0.1667, 1.0, 0.4895], ["Si", 0.3333, 0.3333, 0.4895], ["Si", 0.5, 0.6667, 0.4895], ["Si", 0.5, 0.1667, 0.4895], ["Si", 0.6667, 0.5, 0.4895], ["Si", 0.8333, 0.8333, 0.4895], ["Si", 0.6667, 1.0, 0.4895], ["Si", 0.8333, 0.3333, 0.4895], ["Si", 0.0, 0.6667, 0.4895], ["Si", 0.0, 0.1667, 0.4895], ["C", 0.1667, 0.6667, 0.4757], ["C", 0.3333, 0.0, 0.4757], ["C", 0.1667, 0.1667, 0.4757], ["C", 0.3333, 0.5, 0.4757], ["C", 0.5, 0.8333, 0.4757], ["C", 0.5, 0.3333, 0.4757], ["C", 0.6667, 0.6667, 0.4757], ["C", 0.8333, 0.0, 0.4757], ["C", 0.6667, 0.1667, 0.4757], ["C", 0.8333, 0.5, 0.4757], ["C", 0.0, 0.8333, 0.4757], ["C", 0.0, 0.3333, 0.4757], ["Si", 0.1667, 0.6667, 0.4344], ["Si", 0.3333, 0.0, 0.4344], ["Si", 0.1667, 0.1667, 0.4344], ["Si", 0.3333, 0.5, 0.4344], ["Si", 0.5, 0.8333, 0.4344], ["Si", 0.5, 0.3333, 0.4344], ["Si", 0.6667, 0.6667, 0.4344], ["Si", 0.8333, 0.0, 0.4344], ["Si", 0.6667, 0.1667, 0.4344], ["Si", 0.8333, 0.5, 0.4344], ["Si", 0.0, 0.8333, 0.4344], ["Si", 0.0, 0.3333, 0.4344], ["C", 1.0, 0.5, 0.4207], ["C", 0.1667, 0.8333, 0.4207], ["C", 0.0, 0.0, 0.4207], ["C", 0.1667, 0.3333, 0.4207], ["C", 0.3333, 0.6667, 0.4207], ["C", 0.3333, 0.1667, 0.4207], ["C", 0.5, 0.5, 0.4207], ["C", 0.6667, 0.8333, 0.4207], ["C", 0.5, 1.0, 0.4207], ["C", 0.6667, 0.3333, 0.4207], ["C", 0.8333, 0.6667, 0.4207], ["C", 0.8333, 0.1667, 0.4207], ["Si", 1.0, 0.5, 0.3793], ["Si", 0.1667, 0.8333, 0.3793], ["Si", 0.0, 0.0, 0.3793], ["Si", 0.1667, 0.3333, 0.3793], ["Si", 0.3333, 0.6667, 0.3793], ["Si", 0.3333, 0.1667, 0.3793], ["Si", 0.5, 0.5, 0.3793], ["Si", 0.6667, 0.8333, 0.3793], ["Si", 0.5, 1.0, 0.3793], ["Si", 0.6667, 0.3333, 0.3793], ["Si", 0.8333, 0.6667, 0.3793], ["Si", 0.8333, 0.1667, 0.3793], ["C", 0.1667, 0.6667, 0.3655], ["C", 0.3333, 0.0, 0.3655], ["C", 0.1667, 0.1667, 0.3655], ["C", 0.3333, 0.5, 0.3655], ["C", 0.5, 0.8333, 0.3655], ["C", 0.5, 0.3333, 0.3655], ["C", 0.6667, 0.6667, 0.3655], ["C", 0.8333, 0.0, 0.3655], ["C", 0.6667, 0.1667, 0.3655], ["C", 0.8333, 0.5, 0.3655], ["C", 0.0, 0.8333, 0.3655], ["C", 0.0, 0.3333, 0.3655], ["H", 0.1667, 0.6667, 0.3421], ["H", 0.3333, 0.0, 0.3421], ["H", 0.1667, 0.1667, 0.3421], ["H", 0.3333, 0.5, 0.3421], ["H", 0.5, 0.8333, 0.3421], ["H", 0.5, 0.3333, 0.3421], ["H", 0.6667, 0.6667, 0.3421], ["H", 0.8333, 0.0, 0.3421], ["H", 0.6667, 0.1667, 0.3421], ["H", 0.8333, 0.5, 0.3421], ["H", 0.0, 0.8333, 0.3421], ["H", 0.0, 0.3333, 0.3421], ["Si", 0.003, 0.4963, 0.9998], ["Si", 0.1677, 0.8313, 0.0], ["Si", 0.0007, 0.9972, 0.0008], ["Si", 0.1658, 0.3294, 0.0003], ["Si", 0.335, 0.666, 0.9984], ["Si", 0.3336, 0.1652, 0.9994], ["Si", 0.5013, 0.4978, 0.9996], ["Si", 0.6654, 0.8302, 0.9998], ["Si", 0.504, 0.0029, 0.9987], ["Si", 0.6676, 0.3321, 0.0006], ["Si", 0.8347, 0.6632, 0.0009], ["Si", 0.8348, 0.1644, 0.0009], ["C", 0.1689, 0.6646, 0.0132], ["C", 0.3355, 0.9995, 0.0129], ["C", 0.1673, 0.1646, 0.0137], ["C", 0.3347, 0.4986, 0.0127], ["C", 0.5003, 0.8331, 0.0125], ["C", 0.5013, 0.3326, 0.0134], ["C", 0.6668, 0.6641, 0.0136], ["C", 0.8325, 0.9965, 0.0138], ["C", 0.6687, 0.1674, 0.014], ["C", 0.8353, 0.4977, 0.0133], ["C", 0.0003, 0.8303, 0.0141], ["C", 0.0015, 0.3306, 0.0142], ["Si", 0.1674, 0.6662, 0.0547], ["Si", 0.3339, 1.0, 0.0546], ["Si", 0.1666, 0.1662, 0.0551], ["Si", 0.3336, 0.4999, 0.0547], ["Si", 0.4997, 0.8333, 0.0545], ["Si", 0.5002, 0.3333, 0.055], ["Si", 0.6664, 0.6661, 0.0551], ["Si", 0.8328, 0.9991, 0.0551], ["Si", 0.6668, 0.1669, 0.0552], ["Si", 0.8338, 0.4996, 0.0551], ["Si", 0.9999, 0.8326, 0.0552], ["Si", 0.0004, 0.3328, 0.0552], ["C", 0.1667, 0.5, 0.0688], ["C", 0.3333, 0.8333, 0.0688], ["C", 0.1667, 1.0, 0.0688], ["C", 0.3333, 0.3333, 0.0688], ["C", 0.5, 0.6667, 0.0688], ["C", 0.5, 0.1667, 0.0688], ["C", 0.6667, 0.5, 0.0688], ["C", 0.8333, 0.8333, 0.0688], ["C", 0.6667, 1.0, 0.0688], ["C", 0.8333, 0.3333, 0.0688], ["C", 0.0, 0.6667, 0.0688], ["C", 0.0, 0.1667, 0.0688], ["Si", 0.1667, 0.5, 0.1102], ["Si", 0.3333, 0.8333, 0.1102], ["Si", 0.1667, 1.0, 0.1102], ["Si", 0.3333, 0.3333, 0.1102], ["Si", 0.5, 0.6667, 0.1102], ["Si", 0.5, 0.1667, 0.1102], ["Si", 0.6667, 0.5, 0.1102], ["Si", 0.8333, 0.8333, 0.1102], ["Si", 0.6667, 1.0, 0.1102], ["Si", 0.8333, 0.3333, 0.1102], ["Si", 0.0, 0.6667, 0.1102], ["Si", 0.0, 0.1667, 0.1102], ["C", 0.1667, 0.6667, 0.124], ["C", 0.3333, 0.0, 0.124], ["C", 0.1667, 0.1667, 0.124], ["C", 0.3333, 0.5, 0.124], ["C", 0.5, 0.8333, 0.124], ["C", 0.5, 0.3333, 0.124], ["C", 0.6667, 0.6667, 0.124], ["C", 0.8333, 0.0, 0.124], ["C", 0.6667, 0.1667, 0.124], ["C", 0.8333, 0.5, 0.124], ["C", 0.0, 0.8333, 0.124], ["C", 0.0, 0.3333, 0.124], ["Si", 0.1667, 0.6667, 0.1653], ["Si", 0.3333, 0.0, 0.1653], ["Si", 0.1667, 0.1667, 0.1653], ["Si", 0.3333, 0.5, 0.1653], ["Si", 0.5, 0.8333, 0.1653], ["Si", 0.5, 0.3333, 0.1653], ["Si", 0.6667, 0.6667, 0.1653], ["Si", 0.8333, 0.0, 0.1653], ["Si", 0.6667, 0.1667, 0.1653], ["Si", 0.8333, 0.5, 0.1653], ["Si", 0.0, 0.8333, 0.1653], ["Si", 0.0, 0.3333, 0.1653], ["C", 1.0, 0.5, 0.179], ["C", 0.1667, 0.8333, 0.179], ["C", 0.0, 0.0, 0.179], ["C", 0.1667, 0.3333, 0.179], ["C", 0.3333, 0.6667, 0.179], ["C", 0.3333, 0.1667, 0.179], ["C", 0.5, 0.5, 0.179], ["C", 0.6667, 0.8333, 0.179], ["C", 0.5, 1.0, 0.179], ["C", 0.6667, 0.3333, 0.179], ["C", 0.8333, 0.6667, 0.179], ["C", 0.8333, 0.1667, 0.179], ["Si", 1.0, 0.5, 0.2204], ["Si", 0.1667, 0.8333, 0.2204], ["Si", 0.0, 0.0, 0.2204], ["Si", 0.1667, 0.3333, 0.2204], ["Si", 0.3333, 0.6667, 0.2204], ["Si", 0.3333, 0.1667, 0.2204], ["Si", 0.5, 0.5, 0.2204], ["Si", 0.6667, 0.8333, 0.2204], ["Si", 0.5, 1.0, 0.2204], ["Si", 0.6667, 0.3333, 0.2204], ["Si", 0.8333, 0.6667, 0.2204], ["Si", 0.8333, 0.1667, 0.2204], ["C", 0.1667, 0.6667, 0.2342], ["C", 0.3333, 0.0, 0.2342], ["C", 0.1667, 0.1667, 0.2342], ["C", 0.3333, 0.5, 0.2342], ["C", 0.5, 0.8333, 0.2342], ["C", 0.5, 0.3333, 0.2342], ["C", 0.6667, 0.6667, 0.2342], ["C", 0.8333, 0.0, 0.2342], ["C", 0.6667, 0.1667, 0.2342], ["C", 0.8333, 0.5, 0.2342], ["C", 0.0, 0.8333, 0.2342], ["C", 0.0, 0.3333, 0.2342], ["H", 0.1667, 0.6667, 0.2576], ["H", 0.3333, 0.0, 0.2576], ["H", 0.1667, 0.1667, 0.2576], ["H", 0.3333, 0.5, 0.2576], ["H", 0.5, 0.8333, 0.2576], ["H", 0.5, 0.3333, 0.2576], ["H", 0.6667, 0.6667, 0.2576], ["H", 0.8333, 0.0, 0.2576], ["H", 0.6667, 0.1667, 0.2576], ["H", 0.8333, 0.5, 0.2576], ["H", 0.0, 0.8333, 0.2576], ["H", 0.0, 0.3333, 0.2576], ["Sn", 0.1706, 0.1596, 0.6631], ["O", 0.5078, 0.8201, 0.7655], ["O", 0.7852, 0.4594, 0.9121], ["O", 0.3101, 0.338, 0.6886], ["Sn", 0.9055, 0.5985, 0.6668], ["O", 0.6686, 0.3189, 0.8487], ["O", 0.8493, 0.9414, 0.9074], ["O", 0.833, 0.1607, 0.9653], ["O", 0.309, 0.5853, 0.787], ["O", 0.6815, 0.6607, 0.9187], ["O", 0.1451, 0.2701, 0.8081], ["Ga", 0.744, 0.25, 0.6576], ["O", 0.8283, 0.7044, 0.8657], ["O", 0.7039, 0.0331, 0.8082], ["Sn", 0.1367, 0.0077, 0.8802], ["O", 0.8908, 0.2291, 0.8486], ["Ga", 0.3362, 0.3001, 0.8122], ["O", 0.191, 0.3355, 0.637], ["Ga", 0.0538, 0.3422, 0.7114], ["O", 0.4141, 0.3931, 0.8465], ["O", 0.1641, 0.8332, 0.6351], ["O", 0.5547, 0.3454, 0.7195], ["O", 0.9509, 0.2899, 0.9132], ["Ga", 0.7081, 0.7781, 0.8839], ["O", 0.1683, 0.1539, 0.9093], ["Ga", 0.6658, 0.4876, 0.9371], ["O", 0.2246, 0.0256, 0.6862], ["O", 0.0138, 0.0167, 0.6368], ["O", 0.9162, 0.0865, 0.7748], ["O", 0.3371, 0.1745, 0.964], ["Sn", 0.9, 0.8907, 0.763], ["O", 0.8315, 0.4, 0.6856], ["Ga", 0.9306, 0.7572, 0.8296], ["O", 0.1715, 0.3389, 0.7422], ["Sn", 0.8636, 0.3998, 0.832], ["Sn", 0.1188, 0.4064, 0.779], ["O", 0.7143, 0.9243, 0.8604], ["O", 0.7256, 0.6895, 0.7617], ["O", 0.8915, 0.5914, 0.8079], ["Ga", 0.2997, 0.7481, 0.7687], ["O", 0.0013, 0.5502, 0.8581], ["O", 0.5055, 0.5193, 0.6373], ["O", 0.3704, 0.1437, 0.8082], ["Ga", 0.3965, 0.0772, 0.7719], ["O", 0.4474, 0.9054, 0.8492], ["O", 0.3149, 0.6491, 0.6351], ["Sn", 0.5157, 0.6296, 0.7758], ["O", 0.9236, 0.3384, 0.7966], ["O", 0.649, 0.1165, 0.6881], ["O", 0.6656, 0.3343, 0.6355], ["Ga", 0.3144, 0.9714, 0.6565], ["O", 0.4905, 0.5484, 0.7327], ["Ga", 0.4817, 0.6571, 0.9367], ["O", 0.3393, 0.6625, 0.962], ["O", 0.1234, 0.8723, 0.846], ["Sn", 0.1168, 0.4535, 0.9342], ["O", 0.5271, 0.7664, 0.902], ["Sn", 0.8734, 0.1212, 0.886], ["Sn", 0.3367, 0.5154, 0.6628], ["Ga", 0.3238, 0.9718, 0.832], ["O", 0.2733, 0.8313, 0.7338], ["O", 0.9837, 0.5146, 0.637], ["O", 0.9964, 0.9548, 0.723], ["O", 0.5778, 0.7069, 0.8162], ["Sn", 0.3115, 0.2982, 0.9357], ["O", 0.0587, 0.7216, 0.6955], ["Sn", 0.9433, 0.6201, 0.8915], ["O", 0.669, 0.0905, 0.9021], ["O", 0.3569, 0.9339, 0.9087], ["O", 0.3704, 0.8593, 0.68], ["O", 0.8199, 0.6761, 0.6361], ["Ga", 0.2243, 0.7096, 0.7007], ["O", 0.1844, 0.5209, 0.6934], ["Ga", 0.1521, 0.9174, 0.7228], ["O", 0.6669, 0.3339, 0.9631], ["Sn", 0.847, 0.8348, 0.9427], ["O", 0.5041, 0.6892, 0.681], ["O", 0.8005, 0.4938, 0.7429], ["O", 0.3253, 0.1478, 0.6362], ["O", 0.012, 0.0769, 0.8596], ["O", 0.1202, 0.6249, 0.9136], ["Ga", 0.4922, 0.9127, 0.8896], ["O", 0.8823, 0.2671, 0.7329], ["Ga", 0.5808, 0.8676, 0.8291], ["O", 0.4949, 0.001, 0.6354], ["Ga", 0.8798, 0.0117, 0.7041], ["O", 0.3281, 0.9019, 0.7932], ["O", 0.7496, 0.9357, 0.7344], ["O", 0.9973, 0.9927, 0.9652], ["Ga", 0.207, 0.8109, 0.9295], ["O", 0.3127, 0.4793, 0.9195], ["Sn", 0.6915, 0.1783, 0.9414], ["O", 0.1648, 0.326, 0.9638], ["O", 0.6316, 0.8151, 0.6326], ["Ga", 0.675, 0.5593, 0.7269], ["Ga", 0.6732, 0.7016, 0.661], ["O", 0.662, 0.8149, 0.9632], ["O", 0.9148, 0.898, 0.8089], ["Sn", 0.5048, 0.3081, 0.8693], ["Sn", 0.5711, 0.9065, 0.6675], ["O", 0.4989, 0.3468, 0.9124], ["O", 0.4244, 0.399, 0.7785], ["O", 0.0017, 0.4841, 0.9645], ["O", 0.7501, 0.6278, 0.6896], ["O", 0.5044, 0.495, 0.9621], ["Sn", 0.361, 0.3272, 0.7331], ["O", 0.018, 0.1847, 0.6882], ["O", 0.158, 0.8286, 0.9652], ["O", 0.8249, 0.6554, 0.9641], ["O", 0.8181, 0.1604, 0.6361], ["O", 0.7564, 0.9026, 0.6766], ["Sn", 0.7123, 0.2916, 0.7223], ["Sn", 0.9332, 0.1042, 0.8192], ["O", 0.2876, 0.1112, 0.7451], ["O", 0.3464, 0.1009, 0.8656], ["O", 0.1016, 0.5788, 0.7619], ["O", 0.0345, 0.8079, 0.7611], ["Sn", 0.6909, 0.0253, 0.7646], ["Ga", 0.9476, 0.61, 0.7679], ["O", 0.0423, 0.8281, 0.9095], ["O", 0.523, 0.0202, 0.9632], ["O", 0.5892, 0.1386, 0.7563]]}, "definitions": "The barrier for holes is the channel's valence edge less the insulator's, and that for electrons is the insulator's conduction edge less the channel's. By our own rule, the glass's valence edge passes over one filled level for every 20 anions, which in oxides usually puts it 0.2 to 0.7 eV under the highest, and with nitrogen can put it further. Its conduction edge passes over up to as many empty levels that are spread over fewer than ten atoms.", "run_times": ["r²SCAN and HSE06 on the channel's crystal (8 atoms): 8 s on 16 vCPUs (Intel Xeon).", "melt, quench and vibrations of the glass with PET-MAD, 6 runs (121 atoms): 1,995 to 3,324 s each on 4 vCPUs (AMD EPYC).", "r²SCAN relaxation of the glass in the DFT code, 6 runs (121 atoms): 168 to 764 s each on 16 vCPUs (AMD EPYC, Intel Xeon).", "levels of the glass in the DFT code, once with HSE06 and twice with dielectric-dependent PBE0, 6 runs (121 atoms): 390 to 684 s each on 16 vCPUs (AMD EPYC, Intel Xeon).", "melt and quench of the insulator on the channel with PET-MAD, 10 runs (290 atoms): 951 to 1,818 s each on 16 vCPUs (AMD EPYC, Intel Xeon).", "r²SCAN relaxation of the stack in the DFT code, 10 runs (386 atoms): 301 to 1,641 s each on 16 vCPUs (AMD EPYC, Intel Xeon)."]}